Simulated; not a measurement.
{"formula": "HoSeF", "space_group": "Pnma", "property": "orbital make-up of the electronic states", "method": {"name": "r²SCAN, with Löwdin's projections of the states", "program": "our DFT code", "known_error": "In our tests on 61 crystals, our DFT code and VASP agreed within 0.05 eV on a centre and 1 point on a share nine times in ten, but another choice of orbitals often changes a share by 10 to 60% of itself, and typically moves a centre by 0.1 eV, or by 0.3 for an early metal's d and 0.7 for a metal's p."}, "notes": ["Our DFT code projects the states on free atoms' orbitals, made orthogonal by Löwdin's method, and our own script averages over energy, so counts and shares are approximate.", "A shell's centre is the mean energy of the middle 80% of its filled states, over all its element's atoms, and its marks are the means around their 10% and 90% points. Its count includes its share of the bonds, so a formally empty shell has one too.", "What a shell has below the lowest energy that is counted, as in the 2s bands of N, O and F, is left out, so its count can be short.", "Energies are from the valence-band top, and states are counted down to −12 eV. A shell may have gaps between its marks, so its centre is a mean and needn't be a level. Weight in a distant band can pull a mark far out, and the centre too.", "The shares of the highest filled and the lowest empty state are means over any states that are degenerate with them. Those within 0.3 eV can differ, since a flatter band nearby can outweigh that state.", "The rest of the states lies in shells that aren't named, such as most elements' outer s, or in no orbital, as between the atoms. Most metals' empty p shells aren't projected on, so their neighbours' counts and shares take in part of that weight.", "The d shell of Ho is wide enough to take in part of the neighbours' states, so its weight in the filled states can be too high.", "These states are calculated without spin–orbit coupling, which would split Se 4p.", "The remaining notes are on the crystal's structure and ground state.", "Ho is calculated as trivalent, with its 4f electrons held in the core, so their moment and levels are left out. Its PAW file is pslibrary's, regenerated with an added f projector that was set by agreement with VASP.", "The gap in r²SCAN is usually too narrow, but the 4f levels that are left out, above all Pr's and Tb's, can really lie inside a wide gap, and make the real one narrower still."], "caution": "The crystal's structure or ground state is in some doubt; see the notes after the results.", "values": {"filled_shells": {"Ho 5d": {"electrons_per_atom": 1.4, "centre_eV": -3.6, "lower_mark_eV": -9.7, "upper_mark_eV": -1.2}, "Se 4p": {"electrons_per_atom": 4.7, "centre_eV": -1.8, "lower_mark_eV": -3.1, "upper_mark_eV": -0.8}, "F 2p": {"electrons_per_atom": 5.6, "centre_eV": -5.86, "lower_mark_eV": -7.3, "upper_mark_eV": -4.8}}, "shares_within_0.3_eV_of_the_valence_band_top_percent": {"Se 4p": 92, "Ho 5d": 6, "F 2p": 1, "the rest": 1}, "shares_within_0.3_eV_of_the_conduction_band_bottom_percent": {"Ho 5d": 86, "Se 4p": 6, "F 2p": 2, "the rest": 7}, "shares_of_the_highest_filled_state_percent": {"Se 4p": 96, "Ho 5d": 2, "F 2p": 1, "the rest": 1}, "shares_of_the_lowest_empty_state_percent": {"Ho 5d": 87, "Se 4p": 5, "F 2p": 1, "the rest": 7}}, "structure": {"cell": {"a": 9.931, "b": 4.043, "c": 18.713}, "sites": [["Ho", "4c", 0.0752, 0.25, 0.0808], ["Ho", "4c", 0.0913, 0.25, 0.4163], ["Ho", "4c", 0.2581, 0.25, 0.7382], ["Se", "4c", 0.3344, 0.25, 0.0143], ["Se", "4c", 0.3351, 0.25, 0.3396], ["Se", "4c", 0.4965, 0.25, 0.8213], ["F", "4c", 0.1864, 0.25, 0.195], ["F", "4c", 0.3514, 0.25, 0.6287], ["F", "4c", 0.507, 0.25, 0.5338]], "relaxed_in": "r²SCAN", "starting_structure": "a calculated one from the Materials Project"}, "ground_state": {"method": "r²SCAN", "program": "our DFT code", "energy_above_hull_meV_per_atom": 20, "magnetic_order_without_4f_moments": "none"}, "notes_on_the_results": {"notes": ["The remaining notes are on the crystal's structure and ground state.", "The crystal lies 20 meV per atom above another structure of this formula, one from the Materials Project in space group Pnma too but with its atoms arranged differently."]}, "run_times": {"this_property": ["Our DFT code, r²SCAN single point with density of states (36 atoms, 54 k-points, 252-point k-mesh for the density of states): 99 s on 16 vCPUs (AMD EPYC)."]}}